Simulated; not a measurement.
{"material": "amorphous Ge₄₃Se₄₀S₁₇", "nominal_atomic_percent": {"Ge": 43.0, "S": 17.0, "Se": 40.0}, "how_its_cells_were_made": "A learned potential (a NEP) cooled 6 melts of about 100 atoms (starting temperature 1200 K) at 0.7 K/ps, under 0.3 GPa, and another, PET-MAD, annealed them. VASP, in r²SCAN+rVV10 without spin, then relaxed each glass's atoms and volume at 0 K. The melts were cooled under a load, which was chosen to bring six trial glasses near their measured densities. So fast a quench leaves more disorder than a real glass has, and the composition may really crystallise or unmix.", "cell": "Number 5 of 6. One cell's values scatter about the glass's.", "atoms_in_the_cell": {"Ge": 43, "S": 17, "Se": 40}, "structure": {"method": "A learned potential's quench, last relaxed in r²SCAN+rVV10 by our DFT code.", "cubic_cell_side_angstrom": 13.923, "positions_angstrom": {"Ge": [[10.35, 13.8, 4.06], [7.99, 4.99, 13.2], [5.28, 1.68, 0.97], [3.82, 10.66, 0.72], [1.54, 11.83, 5.76], [9.48, 1.94, 5.05], [11.15, 6.97, 13.79], [10.64, 0.09, 1.62], [13.01, 0.59, 2.16], [6.46, 10.97, 11.45], [13.21, 13.16, 13.24], [6.2, 10.43, 4.27], [13.49, 10.3, 6.01], [7.48, 2.48, 1.91], [2.63, 3.01, 4.9], [7.71, 12.53, 8.22], [13.02, 7.5, 7.85], [0.88, 4.1, 7.99], [5.16, 3.08, 11.77], [11.41, 10.63, 7.54], [5.38, 13.37, 13.88], [6.6, 7.35, 3.59], [3.44, 6.39, 2.54], [3.51, 13.52, 7.35], [13.14, 9.56, 13.39], [3.04, 3.31, 8.84], [0.72, 7.37, 1.66], [7.52, 4.57, 8.99], [4.23, 13.13, 3.64], [3.2, 0.95, 9.46], [11.27, 9.09, 3.46], [2.65, 10.7, 10.9], [0.97, 1.46, 13.37], [11.25, 10.11, 1.05], [4.33, 5.57, 6.3], [7.28, 7.67, 10.64], [7.84, 11.12, 6.12], [10.02, 5.43, 6.33], [13.73, 1.69, 10.25], [2.3, 7.28, 8.97], [10.91, 13.89, 8.82], [9.46, 1.56, 7.5], [6.7, 7.86, 7.15]], "S": [[1.1, 9.34, 0.67], [8.23, 9.67, 11.07], [8.81, 6.46, 9.65], [2.67, 11.53, 3.78], [13.37, 2.42, 8.18], [7.2, 12.63, 12.76], [5.02, 7.76, 1.87], [7.42, 3.16, 11.99], [12.12, 6.61, 6.07], [7.81, 9.28, 3.17], [1.33, 13.91, 10.25], [7.42, 0.88, 8.13], [13.36, 9.95, 3.83], [0.47, 3.15, 11.75], [3.34, 12.65, 13.42], [4.16, 3.26, 13.76], [12.81, 7.54, 12.42]], "Se": [[9.11, 1.49, 0.46], [9.54, 8.6, 0.17], [4.09, 4.73, 10.43], [2.07, 5.68, 0.69], [1.77, 7.56, 3.75], [10.71, 12.25, 13.84], [5.71, 11.78, 9.34], [13.86, 2.63, 1.37], [5.32, 13.66, 5.74], [13.78, 11.23, 11.8], [11.57, 0.96, 10.89], [6.91, 5.54, 6.55], [3.51, 1.2, 2.52], [10.36, 4.94, 12.85], [9.88, 3.72, 8.45], [2.99, 11.22, 7.6], [10.04, 11.73, 5.18], [1.57, 0.28, 6.16], [0.22, 12.56, 1.46], [8.72, 9.1, 7.16], [5.43, 7.94, 9.18], [9.55, 12.16, 9.69], [7.54, 4.83, 1.61], [5.11, 0.88, 10.88], [1.7, 8.48, 10.94], [5.86, 12.19, 2.08], [10.81, 3.8, 4.59], [12.69, 0.26, 4.5], [7.22, 2.05, 4.22], [5.05, 8.56, 5.57], [4.38, 3.06, 6.87], [6.52, 6.78, 12.72], [12.32, 6.83, 2.08], [4.71, 9.63, 12.34], [1.08, 8.45, 6.91], [4.46, 4.68, 3.88], [12.72, 12.72, 7.93], [1.07, 4.76, 5.79], [0.08, 5.87, 9.41], [12.02, 8.98, 9.31]]}}, "density": {"method": "The volume that VASP's r²SCAN+rVV10 gave after the learned potential's quench.", "known_error": "It was about 4% under the measured density in 32 chalcogenide glasses and films.", "g_per_cm3": 4.2}, "thermal_conductivity": {"method": "Calculated by the harmonic theory of Allen and Feldman, in r²SCAN+rVV10 without spin, by our plane-wave PAW DFT code. That relaxed the cell's atoms again at its volume, to 0.003 eV/Å, and found its force constants by perturbation theory, at 300 eV and Γ. They were interpolated to 4×4×4 wavevectors, with the long-ranged forces of the Born charges. A mode's diffusivity sums its couplings to the others by the heat flux, and we gave that sum's delta function a Gaussian's standard deviation of 0.46 meV, which is four spacings of the lower half of the modes. The modes have Bose–Einstein statistics, and the structure is frozen at every temperature. Anharmonicity, the long free paths of sound waves, any electrons' heat and a film's interfaces are left out.", "known_error": "It usually reads low, and it failed its check on changes. For about 35 chalcogenide glasses and films at room temperature, it gave a median of about 0.75 of the measured value, and 0.6 to 1.15 for eight in ten. Most bulk selenides read about 0.7, as did Ge₂Sb₂Te₅, the best-measured film, while one laboratory's films and two Te-rich glasses mostly read high. It followed the changes among bulk Ge–Ga–Se glasses, but among like tellurides it did worse than assuming none. Other temperatures are unchecked, and many such glasses soften or crystallise below 600 K.", "at_300_k_w_per_m_k": 0.201, "along_x_y_and_z_at_300_k_w_per_m_k": [0.182, 0.214, 0.208], "by_temperature_w_per_m_k": {"100 K": 0.176, "150 K": 0.19, "200 K": 0.196, "250 K": 0.2, "300 K": 0.201, "400 K": 0.203, "500 K": 0.204, "600 K": 0.205}}, "dielectric_response": {"method": "Perturbation theory in r²SCAN+rVV10 by our DFT code, on one shifted k-point, with the ions' part from the harmonic modes at Γ. One soft mode can dominate that part in a cell.", "known_error": "These weren't checked against measurements, and defect levels in a quenched cell's gap can inflate them. In 99 chalcogenide cells the electronic constant was a median 6% above that of a method in VASP, and the static one 9%.", "electronic_dielectric_constant": 8.31, "static_dielectric_constant": 13.3, "mean_born_charges_e": {"Ge": 2.19, "S": -1.91, "Se": -1.55}}, "run_times": ["r²SCAN+rVV10 relaxation, perturbation theory with a field and Allen–Feldman sums in our DFT code (100 atoms): 767 s on 16 vCPUs (AMD EPYC)."]}